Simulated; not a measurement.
{"formula": "Ba4Au3Ga", "space_group": "Pmm2", "property": "orbital make-up of the electronic states", "method": {"name": "r²SCAN, with Löwdin's projections of the states", "program": "our DFT code", "known_error": "In our tests on 61 crystals, our DFT code and VASP agreed within 0.05 eV on a centre and 1 point on a share nine times in ten, but another choice of orbitals often changes a share by 10 to 60% of itself, and typically moves a centre by 0.1 eV, or by 0.3 for an early metal's d and 0.7 for a metal's p."}, "notes": ["Our DFT code projects the states on free atoms' orbitals, made orthogonal by Löwdin's method, and our own script averages over energy, so counts and shares are approximate.", "A shell's centre is the mean energy of the middle 80% of its filled states, over all its element's atoms, and its marks are the means around their 10% and 90% points. Its count includes its share of the bonds, so a formally empty shell has one too.", "Energies are from the Fermi level, and states are counted down to −12 eV, or −17 for Ba 5p, Ga 4s and Ga 4p. A shell may have gaps between its marks, so its centre is a mean and needn't be a level. Weight in a distant band can pull a mark far out, and the centre too.", "Densities of states are of both spins, and are converged to about 5%, except beside narrow peaks and in dips. Those at the Fermi level are averaged over about 0.1 eV, so beside a steep edge they take in its tail.", "The rest of the states lies in shells that aren't named, such as most elements' outer s, or in no orbital, as between the atoms. Most metals' empty p shells aren't projected on, so their neighbours' counts and shares take in part of that weight.", "The empty d shell of Ba is projected on for the shares, and not for the counts.", "The d shell of Ba is wide enough to take in part of the neighbours' states, so its weight at the Fermi level can be too high.", "These states are calculated without spin–orbit coupling, which would split Au 5d and Ba 5p."], "structure": {"cell": {"a": 4.603, "b": 4.892, "c": 12.148}, "sites": [["Ba", "1a", 0, 0, 0], ["Ba", "1b", 0, 0.5, 0.2844], ["Ba", "1c", 0.5, 0, 0.5059], ["Ba", "1d", 0.5, 0.5, 0.7765], ["Au", "1a", 0, 0, 0.7148], ["Au", "1b", 0, 0.5, 0.5659], ["Au", "1c", 0.5, 0, 0.1977], ["Ga", "1d", 0.5, 0.5, 0.0839]], "relaxed_in": "r²SCAN", "starting_structure": "a calculated one from the Alexandria database"}, "values": {"filled_shells": {"Ba 5p": {"electrons_per_atom": 6.0, "centre_eV": -14.28, "lower_mark_eV": -14.6, "upper_mark_eV": -14.0}, "Au 5d": {"electrons_per_atom": 9.8, "centre_eV": -4.63, "lower_mark_eV": -5.3, "upper_mark_eV": -4.0}, "Ga 4s": {"electrons_per_atom": 1.7, "centre_eV": -5.77, "lower_mark_eV": -6.9, "upper_mark_eV": -2.7}, "Ga 4p": {"electrons_per_atom": 3.0, "centre_eV": -1.41, "lower_mark_eV": -6.1, "upper_mark_eV": -0.2}}, "states_at_the_fermi_level_per_eV_per_atom": 0.6, "mean_states_per_eV_per_atom_in_ranges_from_the_fermi_level": {"−1.5 to 0 eV": 0.48, "−0.3 to 0 eV": 0.7, "0 to 0.3 eV": 0.79, "0 to 1.5 eV": 1.03}, "shares_at_the_fermi_level_percent": {"Ba 5d": 59, "Ga 4p": 15, "Au 5d": 2, "the rest": 23}, "states_at_the_fermi_level_per_eV_per_atom_of_its_element": {"Ba 5d": 0.71, "Au 5d": 0.039, "Ga 4s": 0.024, "Ga 4p": 0.75}}, "ground_state": {"method": "r²SCAN", "program": "our DFT code", "energy_above_hull_meV_per_atom": 39, "magnetic_order": "none"}, "notes_on_the_results": {"notes": ["Within 1.5 eV of the Fermi level the density of states, per eV and atom and averaged over about 0.1 eV, is highest (1.30) at +1.25 eV. Within 1.5 eV of the Fermi level it is lowest (0.15) at the lower end of that range."]}, "run_times": {"this_property": ["Our DFT code, r²SCAN single point with density of states, 2 runs (8 atoms, 168 k-points, 1,176-point k-mesh for the density of states): 55 to 67 s each on 16 vCPUs (AMD EPYC).", "Of these, the runs added for the analysis of the shells (methods run: r²SCAN) used 18 vCPU-minutes.", "Of these, the runs added for the analysis of the Fermi level (methods run: r²SCAN) used 15 vCPU-minutes.", "A calculation may also rest on runs that weren't added for it."]}}